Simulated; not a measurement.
{"formula": "SrY2O4", "space_group": "Fd-3m", "property": "point defect", "of": {"defect": "Mg on Y's site"}, "method": {"name": "r²SCAN supercell at one k-point, searched from several starting structures in PBEsol, corrected for its size, and set against HSE06's band edges", "program": "VASP 6.6.1, with our DFT code for the band edges and the permittivity, and pydefect 0.10.1 for the correction", "known_error": "Twenty-four acceptors' levels were 0.26 eV from measured ones on average, and mostly too deep, and localised holes were up to 0.8 eV too deep; formation energies were 0.5 eV off for Schottky and Frenkel pairs, nearly all in halides, and a like calculation of neutral oxygen vacancies was 0.8 eV off."}, "notes": ["This Mg has no valence electron left to give once the defect's charge is −1, so at +1 the further holes are on the host's atoms. Only the nearest neighbours are listed, so longer bonds may be left out. HSE06 often makes so wide a gap too narrow, by a few tenths of an eV or, in the widest, by over 2 eV, so levels may lie further from one edge or both than is given, and one just inside the true gap may be missed. The edges' error also passes into the formation energies of charged states, and of those with a shallow or localised carrier.", "The remaining notes are on the crystal's structure and ground state.", "The gap in r²SCAN is typically 20 to 30% too narrow, by our tests."], "caution": "Some of these results are doubtful; see the notes after them.", "values": {"host_band_gap_eV": 5.28, "stable_charges": [1, 0, -1], "transition_levels": [{"charges": "+1/0", "above_valence_band_eV": null, "below_conduction_band_eV": null}, {"charges": "0/-1", "above_valence_band_eV": 1.17, "below_conduction_band_eV": 4.11, "kind": "hole localised at the defect"}], "formation_energy_with_fermi_level_at_valence_band_top_eV": {"+1": 2.0, "0": 2.29, "-1": 3.46}, "formation_energy_with_fermi_level_in_mid_gap_eV": 0.82, "growth_for_these_energies": {"favours_the_defect": "most", "chemical_potentials_from_elements_at_0_K_eV": {"Mg": -4.85, "Y": -8.03}, "in_equilibrium_with": ["the phases into which the crystal would decompose, in its place", "O₂ gas at 1000 K and 1 bar", "solid Y₂O₃ from the Materials Project", "solid MgO from the Materials Project"]}, "unpaired_electrons": {"+1": 0, "0": 1, "-1": 0}, "capture_of_a_carrier": {"charge_before": 0, "captures": "electron", "zero_phonon_line_eV": 4.11, "relaxation_energy_eV": 1.25, "mean_phonon_energy_meV": 49, "huang_rhys_factor": 25.5, "classical_barrier_to_nonradiative_capture_eV": 1.63, "emission_peak_if_radiative_eV": 2.86, "emission_width_at_300_K_eV": 0.68}}, "structure": {"origin_choice": 2, "cell": {"a": 9.78}, "sites": [["Sr", "8a", 0.125, 0.125, 0.125], ["Y", "16d", 0.5, 0.5, 0.5], ["O", "32e", 0.2669, 0.2669, 0.2669]], "relaxed_in": "r²SCAN", "starting_structure": "a calculated one from the Open Quantum Materials Database"}, "ground_state": {"method": "r²SCAN", "program": "our DFT code", "energy_above_hull_meV_per_atom": 26, "magnetic_order": "none"}, "notes_on_the_results": {"notes": ["Charges from +3 to −1 were calculated, in a supercell of 56 atoms whose images lie 9.8 Å apart. There, at one mean-value k-point, away from Γ, VASP relaxed 14 defect structures with PBEsol, and then, with r²SCAN, the best at each charge that the defect held. A relaxation stops, often at its first step in the second functional, once it is predicted to gain under 4 meV more in the first or 8 meV in the second, and that gain is counted. One that runs out of steps may have up to 50 meV left. The size correction (after Kumagai and Oba) uses a static permittivity of 13.0.", "Aligned by the mean electrostatic potential, HSE06's valence-band top lies 0.72 eV below r²SCAN's, and its conduction-band bottom 0.19 eV above r²SCAN's, whose gap is 4.36 eV with the supercell's settings. Unless it is said below, a deep level stays put while those edges move, so its depth changes by that edge's shift.", "The level (+1/0) isn't settled, since if the localised hole comes out too deep, it comes out too near the valence band. The crossing (+1/−1) doesn't depend on that, and lies 0.73 eV above the valence-band top. At the level (0/−1) the hole is localised on a pair of O that were 2.96 Å apart. Its energy is taken from the orbital that it empties, in the distorted cell with that orbital filled, since r²SCAN would spread it out, and moves with the valence-band top from r²SCAN to HSE06.", "At a charge of −1, it has 6 O at 2.21 to 2.29 Å, where Y had 6 O at 2.29 Å. At a charge of +1, it has 6 O at 2.02 to 2.47 Å, where Y had 6 O at 2.29 Å, and lies 0.4 Å off the site, and 2 O atoms have moved 0.7 to 0.8 Å towards the defect's site, and two O have formed a bond of 1.55 Å. At a charge of 0 the defect has the localised hole. It is shared by two O, which close from 2.96 to 2.55 Å and hold 44% and 42% of its orbital.", "These energies put the crystal 16 meV per atom above its competing phases of other formulas, which is within the functional's error, so it is taken as level with them, which narrows the chemical potentials' range or fixes them.", "At a charge of 0 the defect can capture an electron from the conduction-band bottom, which frees 4.11 eV. The atoms then move, by 2.8 amu^½ Å in mass-weighted distance, and give 1.25 eV to phonons, so the emission peaks at 2.86 eV. Of that relaxation, 0.39 eV is the correction for the cell's size, mostly for the ions' polarisation beyond it. The motion and its forces are only those within the cell. By the forces that set off that motion, the phonons' mean energy is 49 meV, and so the Huang–Rhys factor is 25. That makes the band 0.58 eV wide at half its height in the cold, and 0.68 eV at 300 K. The two states' parabolas cross 1.6 eV up, which is the classical barrier to capture without light. Any error in HSE06's gap passes into these energies. Stiff modes rule the phonons' mean energy, so the Huang–Rhys factor is a lower bound. In our tests in GaN, this method's emission peaks were 0.15 to 0.9 eV too low.", "By this method a hole also traps itself in the perfect crystal, by 0.41 eV, so no more than the rest of its depth binds it to the defect.", "These numbers aren't settled, and are only for information. Counted from the valence-band top, the runs put the level (+1/0) at 0.29 eV.", "O₂ is taken as no richer than at 1000 K and 1 bar, and all else is at 0 K. With the Fermi level less than 1.82 eV below the conduction-band bottom its energy is below zero, so it would form until it had pushed the Fermi level back.", "The remaining notes are on the crystal's structure and ground state.", "The crystal lies 26 meV per atom above another structure of this formula, a measured one (COD 2002282) in space group Pnma."]}, "run_times": {"this_property": ["Our DFT code, r²SCAN single point (14 atoms, 4×4×4 k-mesh): 7 s on 4 vCPUs (AMD EPYC).", "Our DFT code, HSE06 single point with band energies (14 atoms, 3×3×3 k-mesh, bands at 1 k-point): 18 s on 16 vCPUs (AMD EPYC).", "Our DFT code, r²SCAN single point with band energies (14 atoms, 5×5×5 k-mesh, bands at 4 k-points): 9 s on 4 vCPUs (AMD EPYC).", "Our DFT code, r²SCAN DFPT Γ-point phonons, permittivity and Born charges with their ground state (14 atoms, 4×4×4 k-mesh, further k-points of its own for the field's response): 29 s on 16 vCPUs (AMD EPYC).", "pydefect, finite-size charge corrections, 20 runs: 2 to 3 s each on 4 vCPUs, summing to 41 s.", "Its runs, timed or not, include those on the perfect crystal, and any on an element, but not those behind its hull of competing phases."]}}